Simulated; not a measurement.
{"formula": "Se", "space_group": "P3_221", "property": "the electronic and static permittivities, Born charges and optical vibrations at Γ", "method": {"name": "the dielectric response, starting from the crystal as relaxed in PBE", "program": "our DFT code", "run_in": "PBE", "as_run": ["Our DFT code calculated the response to a field and the vibrations at Γ by perturbation theory in PBE, for the relaxed crystal. The k-mesh may be coarse for the vibrations. It wasn't refined further, since a small error in their forces would change the static permittivity by under 4%."], "by_quantity": ["birefringence: PBE, of the electrons alone, at long wavelengths; in size", "refractive index: PBE, of the electrons alone, at long wavelengths"], "in_general": "Perturbation theory gives the electronic permittivity and, except in most magnets, the Born charges. Where it can't take the ground state's functional, another stands in. Harmonic vibrations give the ions' part. Against measurements, r²SCAN's electronic permittivity was typically 5% off (HSE06's 2%), at worst 31% high or 66% low, and the top frequency 3%. Across 120 crystals, r²SCAN's static permittivity was typically 4% off below 20, and 21% above. Our DFT code gives the electrons' response and force constants. A repeat uses VASP. Our own scripts take slopes where runs give only forces or Berry phases, impose symmetry and sum rules, find the modes, and apply Gonze and Lee's formulas.", "caveats": ["In our tests r²SCAN's ε∞ was 7% above measurement in GaAs, but 29% in Cu₂O, whose band edge has d states."]}, "notes": ["Our DFT code calculated the response to a field and the vibrations at Γ by perturbation theory in PBE, for the relaxed crystal. The k-mesh may be coarse for the vibrations. It wasn't refined further, since a small error in their forces would change the static permittivity by under 4%."], "caution": "Some of these results are doubtful; see the notes after them.", "values": {"electronic_permittivity": 9.51, "static_permittivity": 10.3, "refractive_index": 3.085, "birefringence": 0.813, "lowest_optical_vibration_at_Γ_in_cm⁻¹": 86, "highest_vibration_at_Γ_without_the_longitudinal_shift_in_cm⁻¹": 231, "highest_vibration_at_Γ_with_the_longitudinal_shift_in_cm⁻¹": 231}, "structure": {"cell": {"a": 4.53, "c": 5.042}, "sites": [["Se", "3a", 0.2184, 0, "2/3"]], "relaxed_in": "PBE", "starting_structure": "a measured one from the Crystallography Open Database"}, "notes_on_the_results": {"notes": ["Electronic permittivity ε∞, with the ions held: 7.78 in the plane of a and b and 12.98 along c, with a mean of 9.51. Well below the gap and above the vibrations, the mean gives a refractive index of 3.085, and the birefringence is 0.813, with the higher index for a field along c. In PBE, whose gaps are usually too narrow, the least direct gap is only 1.22 eV, so the index and the figures that follow from it may be too large. In our tests r²SCAN's ε∞ was 7% above measurement in GaAs, but 29% in Cu₂O, whose band edge has d states.", "Born charges in e, as means over directions: Se 0.00 (principal values −0.92, +0.29 and +0.63).", "Static permittivity, with the ions free and the cell held: 8.37 in the plane of a and b and 14.3 along c, with a mean of 10.3. Of the 0.82 that the ions add to the mean, 0.43 comes from the vibration at 86 cm⁻¹ (kinetic energy 100% Se) and 0.39 from that at 127 cm⁻¹ (100% Se). The polar vibrations' mean frequency, weighted by what each adds and taken over inverse squares, is 100 cm⁻¹.", "Optical vibrations at Γ, without the longitudinal shift, in cm⁻¹: 86*, 127* (×2), 218* (×2), 231. Those marked * are infrared-active. With the field that a long polar wave brings, the polar vibrations reach 218 cm⁻¹ at most, so the highest frequency is still the 231 of one that isn't polar."], "on_the_method": {"caveats": ["In PBE, whose gaps are usually too narrow, the least direct gap is only 1.22 eV, so the index and the figures that follow from it may be too large."]}}, "run_times": {"this_calculation": ["Our DFT code, PBE DFPT Γ-point phonons, permittivity and Born charges with their ground state (3 atoms, 288 k-points, 1,120-point non-uniform k-mesh for the field's response in a reduced basis): 2.1 min on 4 vCPUs (Intel Xeon)."]}}